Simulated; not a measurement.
{"formula": "LaMg6Cu2", "space_group": "P4/mmm", "property": "Bader charges", "method": {"name": "r²SCAN, with Bader's analysis of the density", "program": "our DFT code", "known_error": "In our tests on over 100 crystals, our DFT code's and VASP's mean charges of an element differed by 0.01 e in the median, and by about 0.3 e at most, in perchlorates, where our DFT code's match a calculation with all the electrons."}, "notes": ["Sites are numbered by element in the order of the structure's list, and are given only where an element's atoms differ by 0.05 e or more.", "A Bader charge is not an oxidation state: in a salt it's usually smaller, and in an alloy it also counts how the atoms share the space.", "Our own script averages the atoms' charges, and gives any maximum of the density on a bond between two like atoms of a non-metal or metalloid to those atoms.", "Electrons between the atoms, as in an electride, count as an atom's unless the density has a maximum there."], "values": {"mean_charges_e": {"La": 1.43, "Mg": 0.52, "Cu": -2.29}, "charges_of_unlike_sites_e": {"Mg1": -0.5, "Mg2": -0.36, "Mg3": 1.0}, "mean_basin_volumes_Å3": {"La": 25.1, "Mg": 16.8, "Cu": 35.0}}, "structure": {"cell": {"a": 4.331, "c": 10.455}, "sites": [["La", "1a", 0, 0, 0], ["Mg", "1b", 0, 0, 0.5], ["Mg", "1d", 0.5, 0.5, 0.5], ["Mg", "4i", 0, 0.5, 0.2743], ["Cu", "2h", 0.5, 0.5, 0.1165]], "relaxed_in": "r²SCAN", "starting_structure": "a calculated one from the Alexandria database"}, "ground_state": {"method": "r²SCAN", "program": "our DFT code", "energy_above_hull_meV_per_atom": 46, "magnetic_order": "none"}, "run_times": {"this_property": ["Our DFT code, r²SCAN single point with Bader charges (9 atoms, 432 k-points): 26 s on 4 vCPUs (AMD EPYC)."]}}